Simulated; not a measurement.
{"material": "amorphous N₄₃Si₃₁H₂₆ at 2.112 g/cm³", "nominal_atomic_percent": {"H": 26.0, "N": 43.0, "Si": 31.0}, "how_its_cells_were_made": "Learned potentials (NEPs) cooled 6 melts of about 120 atoms (starting temperature 4000 K) at 8.8 K/ps, at the stated density. Of several coolings of each, the amorphous one of lowest energy was annealed by the learned potential PET-MAD. The amorphous ones were 3 from NEP89 and 3 from the NEP fitted to PBEsol. VASP, in r²SCAN+rVV10 without spin, then relaxed each glass's atoms at 0 K. Springs hindered gas molecules from forming while it was hot. The density is an input. So fast a quench leaves far more dangling bonds than a real film has, and the composition may really crystallise or unmix.", "cell": "Number 4 of 6. One cell's values scatter about the glass's.", "atoms_in_the_cell": {"H": 32, "N": 52, "Si": 38}, "structure": {"method": "A learned potential's quench, last relaxed in r²SCAN+rVV10 by our DFT code.", "cubic_cell_side_angstrom": 11.285, "positions_angstrom": {"H": [[0.16, 0.61, 7.42], [6.11, 0.3, 0.42], [0.83, 4.78, 7.3], [6.6, 2.45, 4.81], [7.56, 7.71, 0.2], [4.57, 8.74, 7.63], [5.71, 2.01, 8.25], [10.81, 8.73, 10.25], [6.06, 8.37, 3.1], [7.76, 6.58, 3.34], [10.22, 11.27, 5.05], [6.08, 11.04, 4.45], [4.01, 0.2, 7.33], [10.93, 7.96, 4.04], [9.39, 7.75, 8.57], [1.43, 8.97, 5.49], [2.05, 2.25, 6.09], [5.74, 6.63, 7.06], [8.48, 9.74, 9.56], [8.37, 0.87, 3.71], [3.84, 6.32, 7.92], [4.19, 5.65, 5.82], [3.86, 9.06, 5.33], [3.9, 1.83, 11.14], [9.42, 10.15, 2.4], [2.26, 0.38, 4.66], [0.46, 5.75, 4.45], [0.2, 10.65, 2.06], [0.84, 9.73, 7.57], [1.56, 1.95, 1.3], [8.18, 0.87, 7.42], [3.49, 4.21, 0.66]], "N": [[1.03, 10.31, 1.58], [2.42, 4.12, 3.79], [2.51, 8.31, 3.18], [3.06, 8.69, 0.65], [10.91, 8.27, 3.06], [2.77, 2.89, 6.41], [8.36, 5.06, 10.4], [8.66, 1.8, 3.44], [1.1, 7.19, 1.0], [6.59, 5.28, 1.18], [0.6, 7.22, 8.28], [9.48, 6.55, 1.2], [5.48, 5.88, 10.0], [7.76, 5.53, 5.75], [7.87, 10.07, 10.3], [4.11, 6.61, 1.21], [9.2, 3.03, 6.23], [6.56, 7.91, 0.18], [10.74, 1.08, 7.98], [4.06, 3.64, 1.27], [11.15, 5.54, 10.43], [8.27, 7.42, 3.59], [11.24, 0.78, 10.8], [5.98, 0.24, 3.56], [0.35, 4.72, 1.86], [1.39, 4.65, 8.13], [8.88, 3.79, 1.62], [3.92, 10.94, 1.55], [6.17, 3.37, 10.55], [10.25, 2.94, 10.01], [9.79, 5.21, 8.0], [2.35, 10.95, 10.52], [4.26, 2.52, 3.89], [4.24, 1.44, 10.26], [10.13, 0.91, 5.43], [4.74, 4.8, 5.7], [3.42, 11.1, 8.07], [3.92, 3.87, 8.87], [4.77, 9.68, 10.09], [2.43, 10.91, 4.0], [7.02, 4.44, 7.93], [8.69, 1.12, 0.73], [9.98, 7.27, 5.98], [2.62, 6.16, 10.11], [5.26, 8.89, 2.74], [0.38, 9.26, 10.13], [6.44, 10.71, 0.84], [1.79, 2.03, 8.99], [10.87, 3.29, 3.73], [2.11, 1.74, 2.13], [9.06, 9.6, 1.62], [6.39, 2.5, 2.04]], "Si": [[9.45, 1.43, 6.92], [2.92, 0.8, 9.38], [6.24, 5.35, 6.56], [5.09, 2.66, 9.42], [10.22, 6.96, 7.58], [8.32, 7.39, 5.5], [2.67, 7.06, 0.25], [9.87, 4.65, 9.64], [11.14, 6.01, 0.8], [9.34, 7.9, 2.37], [1.24, 8.79, 8.65], [3.61, 10.13, 0.02], [8.25, 10.72, 0.57], [0.78, 10.62, 11.04], [10.17, 1.93, 0.21], [5.85, 1.98, 3.64], [3.6, 3.65, 5.07], [3.72, 9.46, 8.61], [8.31, 5.24, 0.85], [3.18, 3.03, 2.65], [1.08, 8.44, 2.19], [2.44, 0.08, 2.36], [8.57, 4.54, 6.92], [6.33, 9.43, 10.74], [0.1, 1.8, 9.35], [5.77, 3.69, 0.94], [4.01, 5.58, 9.17], [8.08, 2.28, 1.92], [2.58, 9.28, 4.62], [2.48, 3.35, 8.06], [6.84, 4.74, 9.62], [3.88, 8.1, 2.11], [5.63, 6.46, 0.35], [9.74, 2.4, 4.66], [5.41, 10.53, 2.31], [0.77, 4.59, 3.59], [10.55, 3.39, 2.01], [1.1, 5.91, 9.26]]}}, "density": {"method": "It's an input.", "g_per_cm3": 2.11}, "pressure": {"method": "The static pressure at that density, in r²SCAN+rVV10 by our DFT code.", "known_error": "It was within 1.5 GPa of VASP's in 19 films. It depends on the quench, and isn't a prediction of a deposited film's stress.", "gpa": -2.3}, "thermal_conductivity": {"method": "Calculated by the harmonic theory of Allen and Feldman, in r²SCAN+rVV10 without spin, by our plane-wave PAW DFT code. That relaxed the cell's atoms again at its volume, to 0.003 eV/Å, and found its force constants by perturbation theory, at 500 eV and the k-point (¼, ¼, ¼). They were interpolated to 4×4×4 wavevectors, with the long-ranged forces of the Born charges. A mode's diffusivity sums its couplings to the others by the heat flux, and we gave that sum's delta function a Gaussian's standard deviation of 1.7 meV, which is four spacings of the lower half of the modes. The modes have Bose–Einstein statistics, and the structure is frozen at every temperature. Anharmonicity, the long free paths of sound waves, any electrons' heat and a film's interfaces are left out.", "known_error": "It failed its check, and can read far too low. For 17 films of silicon nitride, silicon and carbon at room temperature, it gave a median 0.7 of the measured value, and 0.4 to 1.0 for eight in ten. It told them apart no better than one constant does. Hydrogenated silicon came out at a third of the measured value, and a bulk diamond-like carbon at under a tenth. Three carbon films read 0.8 to 1.5 at room temperature, and 0.4 to 0.9 at 100 K.", "at_300_k_w_per_m_k": 0.803, "along_x_y_and_z_at_300_k_w_per_m_k": [0.944, 0.802, 0.661], "by_temperature_w_per_m_k": {"100 K": 0.326, "150 K": 0.498, "200 K": 0.629, "250 K": 0.728, "300 K": 0.803, "400 K": 0.905, "500 K": 0.967, "600 K": 1.01}}, "dielectric_response": {"method": "Perturbation theory in r²SCAN+rVV10 by our DFT code, on a shifted 2×2×2 mesh, with the ions' part from the harmonic modes at Γ. One soft mode can dominate that part in a cell.", "known_error": "These weren't checked against measurements, and defect levels in a quenched cell's gap can inflate them. In 16 cells the electronic constant was a median 7% above that of a method in VASP, and the static one 11%.", "electronic_dielectric_constant": 3.48, "static_dielectric_constant": 5.99, "mean_born_charges_e": {"H": 0.07, "N": -2.14, "Si": 2.88}}, "run_times": ["r²SCAN+rVV10 relaxation, perturbation theory with a field and Allen–Feldman sums in our DFT code (122 atoms): 799 s on 16 vCPUs (AMD EPYC)."]}